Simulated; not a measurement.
{"formula": "BiAlSe2", "space_group": "R-3m", "property": "Bader charges", "method": {"name": "r²SCAN+rVV10, with Bader's analysis of the density", "program": "our DFT code", "known_error": "In our tests on over 100 crystals, our DFT code's and VASP's mean charges of an element differed by 0.01 e in the median, and by about 0.3 e at most, in perchlorates, where our DFT code's match a calculation with all the electrons."}, "notes": ["A Bader charge is not an oxidation state: in a salt it's usually smaller, and in an alloy it also counts how the atoms share the space.", "Our own script averages the atoms' charges, and gives any maximum of the density on a bond between two like atoms of a non-metal or metalloid to those atoms.", "Electrons between the atoms, as in an electride, count as an atom's unless the density has a maximum there.", "The values leave out spin–orbit coupling."], "values": {"mean_charges_e": {"Bi": 0.42, "Al": 2.25, "Se": -1.34}, "mean_basin_volumes_Å3": {"Bi": 33.7, "Al": 5.2, "Se": 30.1}}, "structure": {"cell": {"a": 3.655, "c": 25.731}, "sites": [["Bi", "3a", 0, 0, 0], ["Al", "3b", 0, 0, 0.5], ["Se", "6c", 0, 0, 0.1124]], "relaxed_in": "r²SCAN+rVV10", "starting_structure": "a calculated one from the Alexandria database"}, "ground_state": {"method": "r²SCAN+rVV10", "program": "our DFT code", "energy_above_hull_meV_per_atom": 71, "magnetic_order": "none"}, "run_times": {"this_property": ["Our DFT code, r²SCAN+rVV10 single point with Bader charges (4 atoms, 2,700 k-points): 31 s on 4 vCPUs (AMD EPYC)."]}}